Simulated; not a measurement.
{"material": "amorphous SiO₂/largely crystalline HfO₂ with an oxide layer of 75% Eu and 25% U", "family": "dipole layers between amorphous silica and largely crystalline hafnia", "design": {"dopant": "Eu", "codopant": "U", "share": 25}, "added_cations_1e14_per_cm2": {"Eu": 5.44, "U": 1.81}, "method": "Learned potentials made this structure. NEP89 quenched the two films, and PET-MAD relaxed them, and then, with every mass set to 25 u, melted the middle of the stack at 5000 K, held it at 3200 K for 4.5 ps, cooled it to 1400 K in 9 ps and then to 100 K, and relaxed it. r²SCAN in VASP at 420 eV (PAW, Γ point, dipole correction) then relaxed it for up to 12 steps, towards 0.12 eV/Å. Atoms tagged 0 stayed where the potentials put them, and those tagged 2 moved as one body. A threshold shift is the vacuum step of a blank, which is the same stack with a layer of HfO₂, less this stack's. The learned potential is poor for open 4f shells, so it melted Y in place of Eu, and only the DFT relaxation tells the two apart. There Eu is trivalent, with its 4f electrons held in the core, so their levels are left out of the gap. Our DFT code has no PAW file of Eu, Gd or Yb with 4f in the core, so VASP calculated these cells. The undoped ones are our DFT code's.", "check_against_measurements": "This method missed its check: for six elements, differences between mean shifts were 0.32 V off, where 0.25 was allowed and predicting no change gives 0.44. That supports a large change's direction, and not its size. The other quantities are unchecked. No measured shift was compared for Eu. No measured shift was compared for U.", "limits": "There is no silicon channel, gate metal or fixed charge, and the layer was put at the interface by hand. The potentials have no explicit long-range electrostatics. PET-MAD's energies favour large dipoles more than r²SCAN's do, so it probably exaggerates differences between layers. The slab's free faces can set its gap. The melt's height is fixed by an assumed volume for each oxide, which the added thickness mostly repeats.", "note": "This is one small glass. Its step scatters from glass to glass by 0.6 to 1.2 V, depending on the layer, so only the mean of many is a prediction. A state's shares are of its weight inside VASP's PAW spheres, and another division would give other shares.", "zero_of_the_shifts": "The blank only adds HfO₂ to HfO₂, which should shift nothing, yet its vacuum step lies 0.26 ± 0.05 V from that of the stack with no layer, for an unknown cause. So the zero of these shifts is unsure by about that much, and those from the blank were mostly more negative than the measured ones.", "threshold_shift_of_all_cells_V": {"mean": -0.337, "standard_error": 0.071, "cells": 123, "mean_from_the_stack_with_no_layer": -0.099}, "r2SCAN": {"vacuum_step_hafnia_less_silica_eV": -1.628, "slab_gap_eV": 1.533, "highest_filled_state_shares": {"O": 0.75, "Si": 0.0, "Hf": 0.04, "U": 0.16, "Eu": 0.05}, "lowest_empty_state_shares": {"O": 0.04, "Si": 0.0, "Hf": 0.0, "U": 0.95, "Eu": 0.0}, "threshold_shift_V": -0.295, "largest_force_left_eV_per_angstrom": 0.187, "dopants": {"Eu": {"effective_coordination_number": 5.53, "oxygen_bond_angstrom": 2.319, "share_of_its_oxygens_on_Si": 0.23, "share_of_its_oxygens_on_Hf": 0.68}, "U": {"effective_coordination_number": 4.76, "oxygen_bond_angstrom": 2.03, "share_of_its_oxygens_on_Si": 0.09, "share_of_its_oxygens_on_Hf": 0.55}}, "Si_O_Si_bridges": 45, "oxygens_on_one_Si": 6, "O_O_bonds": 0}, "structure_from_the_learned_potentials": {"cell_angstrom": [10.5, 10.5, 29.0], "elements": "O O O O O Si O Si O O O O Si O Si O Si O Si O O O O Si O Si Si Si O Si O O O Si O Si Si O Si Si O O Si O O Si O Si O O O O O O O Si Si O O O O Si O O O O O O Si O O Si O O O O Hf O Hf Hf Hf Hf O O O O O O O Hf O O O O O O Hf O Hf Hf O O O O O O Hf O O O O Hf O Hf O O O Hf O Hf O O O O Hf O O O O O Hf Hf Hf O O Hf Hf O O Hf O Hf Hf Hf U O O Eu Eu O Eu Eu O O O U O O O Eu O Eu O O O O O", "tags": "11101000101010011001111111101001000111111101001000110011101000000100001011211122222121222121112122121111212211212121222222112212221211111211211211111111111111111111111", "positions_angstrom": [[3.92, 2.136, 9.662], [2.418, 7.688, 9.61], [5.606, 4.762, 14.108], [7.817, 4.798, 7.794], [0.212, 4.129, 11.847], [1.522, 1.25, 6.044], [5.402, 3.393, 7.538], [4.64, 0.647, 6.175], [4.275, 1.344, 12.733], [2.52, 8.545, 5.224], [4.029, 4.625, 9.594], [1.077, 5.396, 6.524], [4.39, 0.658, 9.245], [9.558, 6.74, 7.756], [8.636, 4.002, 6.638], [9.868, 0.878, 9.416], [4.176, 7.837, 12.168], [3.071, 0.876, 5.93], [10.462, 2.067, 8.397], [5.104, 7.276, 10.95], [2.569, 7.531, 12.115], [7.408, 6.722, 9.447], [4.175, 9.438, 12.195], [9.98, 5.529, 11.425], [0.712, 1.451, 11.604], [1.515, 7.894, 10.93], [5.164, 0.216, 12.043], [1.106, 8.886, 5.941], [8.297, 8.891, 13.986], [4.436, 5.568, 5.542], [0.708, 10.421, 5.481], [0.695, 3.057, 9.468], [4.964, 9.688, 5.541], [10.241, 6.297, 6.336], [1.336, 2.779, 5.438], [7.879, 9.444, 12.519], [6.284, 4.304, 12.658], [9.066, 10.297, 11.764], [3.969, 3.396, 10.671], [10.333, 0.205, 10.87], [4.711, 7.381, 13.622], [9.295, 5.104, 9.993], [2.011, 4.146, 6.07], [0.829, 9.397, 10.865], [1.316, 8.785, 7.568], [4.153, 4.334, 8.022], [2.539, 3.272, 11.447], [5.995, 3.208, 6.013], [0.04, 7.7, 5.558], [4.352, 5.691, 7.163], [0.424, 6.75, 10.921], [2.73, 3.616, 14.215], [7.597, 3.036, 5.908], [9.241, 5.176, 5.669], [3.092, 10.177, 9.177], [0.994, 3.001, 11.033], [6.718, 6.92, 10.918], [9.753, 3.099, 7.379], [7.468, 8.198, 11.574], [5.626, 4.54, 5.148], [3.855, 8.33, 7.463], [4.02, 8.399, 5.833], [4.667, 7.1, 5.097], [5.421, 1.825, 5.409], [1.115, 1.322, 7.589], [5.438, 0.275, 10.412], [2.792, 3.655, 7.424], [5.012, 0.698, 7.759], [2.661, 8.774, 8.485], [3.067, 4.83, 5.028], [5.157, 3.627, 11.689], [8.626, 5.834, 8.724], [0.282, 7.978, 18.689], [9.262, 2.991, 19.524], [2.384, 2.025, 23.97], [7.411, 3.297, 13.173], [4.047, 9.864, 19.771], [4.342, 5.85, 18.396], [7.634, 8.423, 23.543], [2.382, 5.836, 22.448], [0.634, 8.424, 23.546], [0.634, 3.172, 23.545], [7.634, 6.95, 22.155], [3.902, 2.906, 18.68], [0.633, 9.674, 21.961], [9.363, 0.029, 20.021], [0.634, 1.701, 22.156], [5.885, 7.278, 23.969], [0.634, 4.424, 21.963], [6.122, 6.84, 18.582], [9.382, 9.717, 23.916], [7.895, 2.358, 17.062], [2.364, 5.34, 20.196], [3.938, 0.441, 18.092], [9.383, 2.025, 23.969], [0.274, 2.549, 14.442], [4.134, 8.422, 23.546], [7.633, 1.7, 22.155], [2.318, 1.937, 17.813], [5.883, 5.836, 22.447], [7.615, 5.404, 18.177], [2.532, 3.743, 16.743], [5.992, 5.667, 20.359], [2.579, 8.544, 16.775], [2.383, 7.276, 23.972], [7.969, 7.848, 19.106], [5.882, 0.587, 22.445], [9.383, 7.276, 23.971], [5.857, 0.418, 20.324], [0.275, 2.516, 17.111], [4.131, 4.422, 21.964], [0.855, 9.574, 19.803], [7.633, 9.673, 21.959], [4.072, 4.33, 15.427], [4.132, 9.672, 21.962], [1.504, 2.639, 19.472], [2.381, 9.718, 23.92], [2.383, 0.587, 22.446], [0.634, 6.951, 22.156], [9.384, 0.588, 22.444], [5.883, 2.027, 23.97], [5.883, 4.468, 23.922], [0.77, 8.839, 14.544], [0.97, 0.235, 18.186], [7.633, 3.172, 23.546], [4.134, 1.7, 22.156], [9.376, 5.608, 20.304], [4.133, 6.949, 22.159], [7.631, 4.423, 21.962], [2.38, 4.467, 23.922], [7.75, 4.252, 19.864], [9.384, 5.837, 22.446], [7.425, 9.641, 19.819], [1.111, 5.911, 15.454], [2.626, 8.416, 19.624], [1.024, 9.837, 16.166], [4.293, 4.41, 19.824], [9.383, 4.466, 23.919], [2.373, 0.34, 20.428], [9.36, 1.366, 17.946], [5.884, 9.718, 23.919], [0.53, 4.221, 19.829], [9.351, 6.662, 18.167], [4.134, 3.172, 23.547], [4.308, 8.149, 15.545], [6.83, 5.574, 11.798], [3.721, 6.331, 15.91], [9.874, 7.159, 14.461], [2.253, 6.763, 18.187], [0.442, 5.326, 18.104], [5.779, 1.816, 18.02], [2.341, 1.627, 13.602], [2.187, 0.855, 15.694], [6.117, 3.194, 19.693], [9.004, 7.572, 16.449], [0.651, 4.048, 15.527], [6.618, 10.455, 12.71], [9.223, 4.854, 15.461], [5.291, 9.727, 15.352], [7.676, 9.292, 16.102], [5.389, 3.123, 16.243], [7.426, 3.623, 15.296], [9.296, 6.072, 12.734], [7.371, 0.04, 18.05], [5.574, 8.502, 19.535], [6.09, 7.665, 16.733], [9.558, 10.45, 16.452]]}, "structure_after_r2SCAN": {"cell_angstrom": [10.5, 10.5, 29.0], "elements": "O O O O O Si O Si O O O O Si O Si O Si O Si O O O O Si O Si Si Si O Si O O O Si O Si Si O Si Si O O Si O O Si O Si O O O O O O O Si Si O O O O Si O O O O O O Si O O Si O O O O Hf O Hf Hf Hf Hf O O O O O O O Hf O O O O O O Hf O Hf Hf O O O O O O Hf O O O O Hf O Hf O O O Hf O Hf O O O O Hf O O O O O Hf Hf Hf O O Hf Hf O O Hf O Hf Hf Hf U O O Eu Eu O Eu Eu O O O U O O O Eu O Eu O O O O O", "tags": "11101000101010011001111111101001000111111101001000110011101000000100001011211122222121222121112122121111212211212121222222112212221211111211211211111111111111111111111", "positions_angstrom": [[3.972, 2.094, 9.697], [2.348, 7.628, 9.552], [5.859, 4.724, 14.018], [7.817, 4.798, 7.794], [0.25, 4.127, 11.83], [1.522, 1.25, 6.044], [5.402, 3.393, 7.538], [4.64, 0.647, 6.175], [4.463, 1.408, 12.7], [2.52, 8.545, 5.224], [4.018, 4.607, 9.594], [1.077, 5.396, 6.524], [4.432, 0.621, 9.258], [9.558, 6.74, 7.756], [8.636, 4.002, 6.638], [9.865, 0.876, 9.387], [4.234, 7.879, 12.101], [3.071, 0.876, 5.93], [10.462, 2.067, 8.397], [5.148, 7.425, 10.839], [2.637, 7.58, 12.047], [7.428, 6.783, 9.364], [4.25, 9.473, 12.333], [9.945, 5.498, 11.475], [0.763, 1.433, 11.55], [1.52, 7.887, 10.908], [5.28, 0.212, 12.052], [1.106, 8.886, 5.941], [8.547, 8.87, 13.892], [4.436, 5.568, 5.542], [0.708, 10.421, 5.481], [0.706, 3.06, 9.462], [4.964, 9.688, 5.541], [10.241, 6.297, 6.336], [1.336, 2.779, 5.438], [7.996, 9.419, 12.472], [6.417, 4.303, 12.513], [9.122, 10.307, 11.703], [4.004, 3.378, 10.672], [10.379, 0.209, 10.814], [4.82, 7.28, 13.492], [9.314, 5.151, 10.005], [2.011, 4.146, 6.07], [0.864, 9.397, 10.799], [1.316, 8.785, 7.568], [4.153, 4.334, 8.022], [2.576, 3.249, 11.454], [5.995, 3.208, 6.013], [0.04, 7.7, 5.558], [4.352, 5.691, 7.163], [0.396, 6.795, 11.144], [2.96, 3.521, 14.238], [7.597, 3.036, 5.908], [9.241, 5.176, 5.669], [3.126, 10.139, 9.223], [1.03, 2.998, 11.023], [6.74, 6.985, 10.823], [9.753, 3.099, 7.379], [7.554, 8.19, 11.529], [5.626, 4.54, 5.148], [3.855, 8.33, 7.463], [4.02, 8.399, 5.833], [4.667, 7.1, 5.097], [5.421, 1.825, 5.409], [1.115, 1.322, 7.589], [5.484, 0.192, 10.41], [2.792, 3.655, 7.424], [5.012, 0.698, 7.759], [2.661, 8.774, 8.485], [3.067, 4.83, 5.028], [5.209, 3.644, 11.652], [8.626, 5.834, 8.724], [0.648, 7.938, 18.528], [9.608, 2.948, 19.419], [2.767, 1.943, 23.875], [7.606, 3.299, 12.872], [4.422, 9.776, 19.699], [4.772, 5.744, 18.321], [8.017, 8.341, 23.448], [2.766, 5.754, 22.352], [1.017, 8.342, 23.45], [1.017, 3.09, 23.45], [8.017, 6.868, 22.06], [4.25, 2.825, 18.648], [1.016, 9.592, 21.866], [9.744, -0.05, 19.974], [1.018, 1.619, 22.06], [6.268, 7.196, 23.874], [1.017, 4.342, 21.867], [6.504, 6.773, 18.53], [9.765, 9.635, 23.821], [8.289, 2.256, 16.899], [2.738, 5.249, 20.094], [4.284, 0.349, 18.027], [9.766, 1.943, 23.874], [0.447, 2.59, 14.376], [4.518, 8.34, 23.451], [8.016, 1.618, 22.06], [2.686, 1.858, 17.8], [6.266, 5.754, 22.352], [7.992, 5.374, 18.106], [2.883, 3.76, 16.763], [6.385, 5.622, 20.282], [2.974, 8.502, 16.605], [2.766, 7.194, 23.876], [8.35, 7.817, 18.96], [6.266, 0.505, 22.349], [9.767, 7.194, 23.875], [6.233, 0.342, 20.242], [0.644, 2.468, 17.084], [4.515, 4.34, 21.869], [1.245, 9.485, 19.717], [8.016, 9.591, 21.864], [4.379, 4.243, 15.35], [4.515, 9.59, 21.867], [1.829, 2.559, 19.428], [2.764, 9.636, 23.824], [2.766, 0.505, 22.35], [1.017, 6.869, 22.061], [9.767, 0.506, 22.349], [6.266, 1.945, 23.875], [6.266, 4.386, 23.826], [1.113, 8.964, 14.44], [1.33, 0.183, 18.139], [8.017, 3.09, 23.45], [4.517, 1.618, 22.061], [9.758, 5.554, 20.215], [4.516, 6.867, 22.064], [8.014, 4.341, 21.867], [2.764, 4.385, 23.827], [8.132, 4.22, 19.785], [9.767, 5.755, 22.351], [7.805, 9.572, 19.763], [1.468, 5.906, 15.358], [3.0, 8.352, 19.479], [1.379, 9.807, 16.137], [4.686, 4.336, 19.75], [9.766, 4.384, 23.823], [2.753, 0.252, 20.338], [9.701, 1.311, 17.898], [6.267, 9.636, 23.823], [0.902, 4.16, 19.758], [9.718, 6.608, 18.039], [4.517, 3.09, 23.451], [4.678, 8.052, 15.445], [6.816, 5.608, 11.639], [4.097, 6.247, 15.885], [10.255, 7.126, 14.32], [2.643, 6.621, 17.999], [0.766, 5.234, 18.006], [6.15, 1.74, 17.914], [2.44, 1.504, 13.553], [2.484, 0.877, 15.733], [6.5, 3.18, 19.581], [9.375, 7.519, 16.329], [0.987, 3.988, 15.612], [6.732, 10.413, 12.706], [9.6, 4.812, 15.477], [5.646, 9.646, 15.238], [8.039, 9.275, 16.048], [5.73, 3.06, 16.112], [7.811, 3.537, 15.055], [9.204, 5.945, 12.795], [7.804, 0.016, 18.032], [5.969, 8.441, 19.457], [6.382, 7.606, 16.666], [9.949, 10.414, 16.409]]}, "run_times": ["melt and quench of 2 cells with the learned potential PET-MAD, 64 runs (167 atoms): 3,577 to 6,317 s each on 4 vCPUs (AMD EPYC, Intel Xeon).", "r²SCAN relaxation in VASP, 128 runs (167 atoms): 1,064 to 16,756 s each on 16 vCPUs (AMD EPYC, Intel Xeon).", "HSE06 single point in VASP, 4 runs (167 atoms): 1,799 to 2,546 s each on 16 vCPUs (AMD EPYC)."]}